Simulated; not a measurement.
{"formula": "NiI2", "space_group": "R-3m", "property": "surface energy and band edges", "of": {"face": "(0 0 0 1)", "termination": "I, with Ni at 1.55 Å beneath it as cut"}, "method": {"name": "r²SCAN+U+rVV10 (U = 2.4 eV on Ni) on a slab, with HSE06 for the band edges that are marked so", "program": "our DFT code", "known_error": "Magnets with a gap are untested, and on ten faces of other crystals ionisation energies were on average 0.8 eV too low in r²SCAN and 0.4 eV off in HSE06, and up to 1.7 and 1.1 too low. No slab in those tests had a U."}, "notes": ["The slab was started in the crystal's magnetic order, and no other was tried at the face.", "Layers, chains or molecules can stay where the learned potential left them, with forces under the limit, so the outer atoms' moves are unsure.", "The moments are sizes, for each element's outermost atoms, however deep those lie. Each is within a sphere whose radius is about 0.4 of its atom's shortest bond, so a change in that bond at the face changes the value by that alone.", "The cut breaks no bond between nearest neighbours.", "With a U, the d or f electrons at a face may have several states, and no other was sought.", "The slab is bare and stoichiometric. A learned potential (PET-OMat) chose its cut and starting positions, from which r²SCAN+U+rVV10 relaxed it, with its middle held. A reconstruction may have been missed.", "The remaining notes are on the crystal's structure and ground state.", "In our tests on five chlorides and bromides, the gap in r²SCAN with a U was up to 1.5 eV too narrow.", "With spin–orbit coupling a gap in r²SCAN+U+rVV10 is usually too narrow, so it needn't be nearer the real one than the gap without.", "r²SCAN+U+rVV10 can choose the wrong magnetic order, or give one to a crystal that really has none."], "values": {"surface_energy_J_per_m2": 0.13, "cleavage_energy_meV_per_A2": 16.1, "ionisation_energy_eV": 6.06, "electron_affinity_eV": 4.43, "ionisation_energy_hse06_eV": 6.36, "electron_affinity_hse06_eV": 3.99, "gap_at_face_eV": 1.63, "tensile_surface_stress_averaged_over_directions_N_per_m": 0.0, "outer_atoms_move_out_from_slab_middle_A": {"I": 0.0}, "moment_within_spheres_of_topmost_atoms_μB": {"Ni": 1.52}, "their_moment_within_spheres_in_the_crystal_μB": {"Ni": 1.52}}, "structure": {"cell": {"a": 3.948, "c": 19.913}, "sites": [["Ni", "3a", 0, 0, 0], ["I", "6c", 0, 0, 0.2555]], "relaxed_in": "r²SCAN+U+rVV10 (U = 2.4 eV on Ni)", "starting_structure": "a calculated one from the Materials Project", "slab": {"atoms": 12, "thickness_A": 26.6, "surface_cell": {"a": 3.95, "b": 3.95, "gamma": 120.0}}}, "ground_state": {"method": "r²SCAN+U+rVV10", "program": "our DFT code", "energy_above_hull_meV_per_atom": 0, "magnetic_order": "antiferromagnetic"}, "repeats": [{"of": "a slab", "report": ["VASP repeated this slab, with its atoms where our DFT code left them. Its figures, with our DFT code's in brackets, are: surface energy 0.12 J/m² (0.13 J/m²); surface stress 0.3 N/m (0.0 N/m); ionisation energy 6.07 eV (6.06 eV); electron affinity 4.22 eV (4.43 eV).", "Its runs were for 2 slabs together."], "run_times": {"this_calculation": ["Our DFT code, r²SCAN+U+rVV10 single point, 2 runs (6 atoms, spin-polarised): 8 s (64 k-points) and 14 s (256 k-points) on 4 vCPUs (AMD EPYC)."]}}], "notes_on_the_results": {"notes": ["The values leave out spin–orbit coupling, which takes the crystal's gap from 1.63 to 1.29 eV, and can move both band edges."]}, "run_times": {"this_property": ["The learned potential PET-OMat, first guess at the structure, which DFT may not use (6 atoms): 10 s on 4 vCPUs (AMD EPYC).", "The learned potential PET-OMat, screening and relaxations of candidate slabs, 3 runs (at most 96 atoms): from 55 s (1 face) to 1.7 min (12 faces) on 16 vCPUs, summing to 3.9 min.", "Our DFT code, r²SCAN+U+rVV10 relaxation in a fixed cell (6 atoms, 25 k-points, spin-polarised, cell with vacuum, 2 steps): 18 s on 4 vCPUs (AMD EPYC).", "Our DFT code, r²SCAN+U+rVV10 relaxation in a fixed cell, 6 runs (spin-polarised, cell with vacuum): from 12 s (12 atoms, 25 k-points, 2 steps) to 3.1 min (42 atoms, 5 k-points, 5 steps) on 16 vCPUs (AMD EPYC), summing to 7.7 min.", "Our DFT code, r²SCAN+U+rVV10 single point, 7 runs (spin-polarised): from 11 s (6 atoms, 72 k-points) to 42 s (24 atoms, 4 k-points, cell with vacuum) on 4 vCPUs (AMD EPYC), summing to 2.3 min.", "Our DFT code, r²SCAN+U+rVV10 single point, 6 runs (spin-polarised, cell with vacuum): from 27 s (24 atoms, 12 k-points) to 93 s (42 atoms, 6 k-points) on 16 vCPUs (AMD EPYC), summing to 5.6 min.", "Our DFT code, r²SCAN+U+rVV10 single point with band energies, 3 runs (spin-polarised, cell with vacuum): from 13 s (12 atoms, 36 k-points, bands at 16 k-points) to 3.7 min (60 atoms, 6 k-points, bands at 15 k-points) on 16 vCPUs (AMD EPYC), summing to 5.7 min.", "Our DFT code, r²SCAN+U+rVV10 single point with band energies (6 atoms, 49 k-points, bands at 1 k-point, spin-polarised): 10 s on 4 vCPUs (AMD EPYC).", "Our DFT code, HSE06 single point with band energies (6 atoms, 49 k-points, bands at 5 k-points, spin-polarised): 25 s on 16 vCPUs (AMD EPYC).", "Our DFT code, HSE06 single point, 3 runs (spin-polarised, cell with vacuum): from 33 s (6 atoms, 16 k-points) to 12 min (42 atoms, 4 k-points) on 16 vCPUs (AMD EPYC), summing to 15 min.", "Together these used 10 vCPU-hours.", "These runs were for 4 cuts of its faces together."]}}